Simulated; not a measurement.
{"formula": "Zr4AuC3", "space_group": "P6_3/mmc", "property": "Mössbauer parameters", "of": {"nucleus": "197Au"}, "method": {"name": "r²SCAN", "program": "dft", "known_error": "Those of linear gold(I) were 11 to 38% too small, and those of square-planar gold(III) up to 1.9 mm/s off, most of all where the measured one is near zero. These runs use the DFT code's usual PAW data, as the ground state did."}, "notes": ["The hyperfine field rests on the calculated magnetic order, leaves out its orbital and dipolar parts, which can be as large, and isn't given as a value. It has hardly been tested at this nucleus, and may be several times off.", "Spin–orbit coupling is left out, which can move the gradients at and beside Au. In our tests it moved some heavy elements' by next to nothing, and Bi's in Bi₂Se₃ by over half.", "The gradients are those of the magnetic state, whose order, uneven filling of the orbitals or slight distortion can give a site a gradient or an asymmetry that the structure's symmetry forbids.", "The line was fitted to shifts from −1.47 to +2.45 mm/s, so one outside that range may be further off."], "caution": "The crystal's structure or ground state is in some doubt; see the notes after the results.", "structure": {"cell": {"a": 3.357, "c": 24.67}, "sites": [["Zr", "4e", 0, 0, 0.1604], ["Zr", "4f", "1/3", "2/3", 0.0531], ["Au", "2c", "1/3", "2/3", 0.25], ["C", "2a", 0, 0, 0], ["C", "4f", "1/3", "2/3", 0.6124]], "relaxed_in": "r²SCAN", "starting_structure": "a calculated one from the Open Quantum Materials Database"}, "values": {"sites": {"Au": {"isomer_shift_mm_per_s": null, "quadrupole_splitting_mm_per_s": -2.16, "Vzz_1e21_V_per_m2": -20.3, "asymmetry": 0, "Vzz_axis": "along c", "contact_hyperfine_field_T": null}}}, "ground_state": {"method": "r²SCAN", "program": "dft", "energy_above_hull_meV_per_atom": 10, "magnetic_order": "ferromagnetic", "kind_of_order_is_decided_in_this_method": false}, "notes_on_the_results": {"notes": ["The parameters are for atoms at rest. Velocities are for the γ ray of 77.3 keV. The splitting has the sign of eQVzz, for the ground level's tabulated quadrupole moment Q of +547 mb (Stone, IAEA, INDC(NDS)-0833, 2021).", "At Au the isomer shift comes out as +6.66 mm/s.", "At Au, a coarser mesh of k-points changes the quadrupole splitting by 0.24 mm/s.", "At Au the calculation gives a contact hyperfine field of −14.6 T, counted as positive along the crystal's net spin moment.", "By Löwdin's projections in the DFT code, Au's d orbitals hold 9.60 electrons, and dxy + dx²−y² − (dxz + dyz)/2 − dz² is +0.07, with z along the axis of Vzz. These counts move charge from anions to cations, so they compare only between sites with like neighbours, and to about 0.03 electron. A positive imbalance makes Vzz more positive, but uneven p orbitals, which aren't counted, often outweigh it.", "The isomer shift is against a source in Pt, from the density at the nucleus by a straight line that is fitted to the measured shifts of 12 sites. It misses those by nearly a fifth of their range, so the shift isn't given as a value.", "The remaining notes are on the crystal's structure and ground state.", "DFT often gives a metal weak moments that the real one lacks, so this one's may not be real.", "We don't give the band gap with spin–orbit coupling, which is in doubt."]}, "run_times": {"this_property": ["r²SCAN single point with electric field gradients (16 atoms, 1,083 k-points, spin-polarised): 2.1 min on 4 vCPUs (Intel Xeon).", "r²SCAN single point with electric field gradients on a coarser k-mesh as a check (16 atoms, 450 k-points, spin-polarised): 3.2 min on 4 vCPUs (Intel Xeon).", "r²SCAN single point (16 atoms, 450 k-points, spin-polarised): 36 s on 16 vCPUs (AMD EPYC).", "Together these used 31 vCPU-minutes."]}}